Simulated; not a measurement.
{"what": "Modifying a surface, as before an etch: added HF, on bare α-Al₂O₃(0001)", "coverage": "10 HF molecules in the cell, which is 7.3 per nm², or 10/7 for each (1×1) cell of the unreconstructed face", "series": "The coverage changes, through 1, 4, 7, 10, 14 and 21 in the cell.", "method": "Plane-wave PAW DFT in our DFT code, with a smooth cutoff centred on 570 eV, a Γ-centred 2×2 mesh, a dipole correction, and Gaussian smearing of 0.02 eV, extrapolated to zero. Slabs and gases were relaxed in r²SCAN+rVV10. RPBE, rev-vdW-DF2 and HSE06 are single points on the r²SCAN+rVV10 structures and lattice, and of those only rev-vdW-DF2 has dispersion. The cell keeps the untreated lattice, so a modified layer can be strained. Energies have no zero-point, thermal or spin–orbit terms, and none is a barrier. Each slab's energy had a search for lower electronic states, spin-polarised ones included (a lighter one in HSE06). Each gas is the lowest of a few shapes, in each functional's own lowest spin, which needn't be the measured ground state.", "starting_surface": "Al₅₆O₈₄, over 137.0 Å². The slab was cut from the bulk crystal, with 4 Al–O₃–Al layers, of which the lowest is held. Its back is bare and relaxed.", "search": "Basin hopping with short anneals, on the learned potentials PET-MAD-XS and PET-MAD-S (1.6), which have no spin, tried 14,162 structures, with the added atoms on the surface, in its bonds and beneath it. From the lowest, 400 more were tried on another learned potential. The lowest structures at a neighbouring coverage (after a further search) and with other added elements were also tried here, first on a learned potential. The structure shown was missed by this coverage's own search, and found by a further search from a neighbouring coverage's lowest. The surface's own atoms could move, but none was added or lost. A structure didn't count if a molecule had come off (but for a hydride that hydrogen bonds hold), if two like added atoms had bonded, if one lay among the held atoms, or if it stood over 6 Å above the starting top. DFT calculated 32 of them and relaxed 29, with PET-MAD-S choosing the optimiser's steps. The lowest in this cell needn't be the real surface's form, nor one that it can reach.", "known_errors": "This surface's values haven't been checked against measurements. On elemental metals, r²SCAN+rVV10 overbound 14 measured adatoms by a mean 12% of their bonds (0.41 eV), and RPBE erred by 5%. Against nine measured enthalpies of reactions among main-group gases, the bare electronic energies were off by a mean 2% (0.16 eV) in r²SCAN+rVV10, 8% in RPBE, 5% in rev-vdW-DF2 and 2% in HSE06. Against four of tungsten's fluorides, which also lack spin–orbit coupling, r²SCAN+rVV10 overbound by a mean 7% (0.9 eV). Removal energies haven't been checked against measurements, and aren't etch rates. They can jump by several eV between coverages, with how well the hole heals. Of about 1,600 whose remaining atoms another calculation also reached, a fifth were over 10% lower with the rest in its lowest known form. RPBE's removal energies can be far below the others'. In one test each on Si, TiN and HfO₂, relaxing the slabs in RPBE at its own volume raised them by 1, 5 and 19% (up to 0.65 eV), which closed under a fifth of that difference. A second search, twice as hard and from another seed, ended over 0.05 eV a cell above or below the first in 3 of 78 plain overlayers, and in 33 of 76 rebuilt layers. Those 33 differed by a median 3% of the mean reaction energy (0.04 eV), and four by over 10%. On the same structures and one k-point, VASP differed from our DFT code by a mean 0.7% in both 173 reaction energies (0.01 eV) and 100 removal energies (0.03 eV). Lower structures can still have been missed. A rebuilt layer's shift of levels depends on the structure that its search ended in, which all the methods share. In 76 such layers a second search moved it by a mean 22% (0.24 eV) in r²SCAN+rVV10, and by up to 2 eV, with a change of sign. It moved 78 plain overlayers' shifts by a mean 4%, and seven of those by 0.05 to 0.5 eV.", "lowest_structure_in_r²SCAN+rVV10": "Back bonds broken in the cell: 13. Added atoms that lie beneath a neighbour, other than H on N, O or a halogen: 0. Atoms other than H, N, O, S and halogens that lie over 1.2 Å from the starting places that they best match: 3 Al (up to 5.6 Å). Still whole: 0 of the 10 HF. New bonds among the surface's own atoms: 12 Al–O. Formed, and still on the surface: 1 H₂O (1 bonded to an atom of the surface).", "reaction_energies_eV (negative is downhill)": [{"reaction": "HF(g) → HF(surface, split or whole)", "mean_from_the_starting_surface": {"r²SCAN+rVV10": -2.36, "RPBE": -1.79, "rev-vdW-DF2": -2.14, "HSE06": -2.07}, "methods_on_its_sign": "they agree", "mean_from_7_to_10_in_the_cell": {"r²SCAN+rVV10": -1.79, "RPBE": -1.1, "rev-vdW-DF2": -1.56, "HSE06": -1.46}}], "taking_off_an_atom": {"about": "The energy to take one atom of the surface into the gas, alone or with ligands from within 5 Å. PET-MAD-S ranked up to 12 unlike atoms that have enough within that reach, mostly with only their own and the nearest others, and DFT relaxed what the easiest of those left behind. That had no further search, so each value is an upper bound on its reaction's energy in this cell. A lone atom was taken from a modified site. Bonds and moves are net changes, since a like atom can drop into the hole. Only these products were tried.", "from_this_surface": [{"leaves_as": "AlF₃(g)", "its_unpaired_electrons_in_r²SCAN+rVV10": 0, "energy_eV": {"r²SCAN+rVV10": 3.97, "RPBE": 2.31, "rev-vdW-DF2": 3.44, "HSE06": 3.17}, "methods_on_the_sign": "they agree", "bonds_cut": {"Al–O": 4, "Al–F": 3}, "net_bonds_gained_by_the_rest": {"Al–O": 1}, "its_ligands": "It had 2 of its 3 ligands, and took 1 from other atoms.", "atoms_tried": 8, "largest_move_of_the_rest_Å": 2.52}, {"leaves_as": "H₂O(g)", "its_unpaired_electrons_in_r²SCAN+rVV10": 0, "energy_eV": {"r²SCAN+rVV10": 1.11, "RPBE": 0.49, "rev-vdW-DF2": 0.99, "HSE06": 0.76}, "methods_on_the_sign": "they agree", "bonds_cut": {"Al–O": 1}, "its_ligands": "It had 2 of its 2 ligands already.", "atoms_tried": 12, "largest_move_of_the_rest_Å": 0.36}]}, "the_modified_layer": {"about": "All in r²SCAN+rVV10, as means over each group. For the surface's own atoms, two numbers are the values before and after the modification. Bonds are judged by distance. A back bond joins two of the starting surface's atoms, other than H and terminal groups, and counts as broken once it's 25% longer or another atom has gone into it. ICOHP (more negative for a stronger covalent bond, and not a bond energy) and the bond order ICOBI come from our DFT code's own, still provisional projection, and compare only between bonds of the same elements. Bader's charges are left out where their basins are in doubt. Löwdin's depend on the projection, and show only trends.", "added_atoms": [{"atoms": "8 F, bonded to 2 Al", "height_over_those_Å": 1.0, "Bader_charge_e": -0.91, "Löwdin_charge_e": -0.48, "F–Al": {"length_Å": 1.848, "range_Å": [1.78, 1.95], "ICOHP_eV": -4.89, "ICOBI": 0.35}}, {"atoms": "2 F, bonded to 1 Al", "height_over_those_Å": 0.93, "Bader_charge_e": -0.88, "Löwdin_charge_e": -0.56, "F–Al": {"length_Å": 1.715, "ICOHP_eV": -7.04, "ICOBI": 0.53}}, {"atoms": "10 H, bonded to 1 O", "height_over_those_Å": 0.51, "Bader_charge_e": 0.63, "Löwdin_charge_e": 0.42, "H–O": {"length_Å": 0.967, "ICOHP_eV": -9.26, "ICOBI": 0.77}}], "lowest_and_highest_added_atom_over_the_starting_top_Å": [-0.23, 2.84], "mean_distance_to_the_nearest_like_added_atom_Å": {"H": 2.49, "F": 2.66}, "the_surface's_atoms": [{"atoms": "9 Al, bonded to 1 F of the added atoms", "rise_Å": 0.25, "Bader_charge_e": [2.58, 2.6], "change_of_Löwdin_charge_e": 0.0, "back_bonds_an_atom": {"before": 5.0, "kept": 4.1, "broken": 0.9, "new": {"O": 0.7}}, "kept_back_bonds": {"to": "O", "length_Å": [1.859, 1.883], "ICOHP_eV": [-5.14, -4.93], "ICOBI": [0.446, 0.42]}}, {"atoms": "3 Al, bonded to 2 F of the added atoms", "rise_Å": 0.61, "Bader_charge_e": [2.57, 2.62], "change_of_Löwdin_charge_e": -0.03, "back_bonds_an_atom": {"before": 4.0, "kept": 3.0, "broken": 1.0, "new": {"O": 1.0}}, "kept_back_bonds": {"to": "O", "length_Å": [1.789, 1.873], "ICOHP_eV": [-5.96, -5.12], "ICOBI": [0.568, 0.441]}}, {"atoms": "1 Al, bonded to 3 F of the added atoms", "rise_Å": 1.14, "Bader_charge_e": [2.55, 2.62], "change_of_Löwdin_charge_e": -0.02, "back_bonds_an_atom": {"before": 3.0, "kept": 1.0, "broken": 2.0, "new": {"O": 2.0}}, "kept_back_bonds": {"to": "O", "length_Å": [1.687, 1.911], "ICOHP_eV": [-6.94, -4.29], "ICOBI": [0.701, 0.36]}}, {"atoms": "5 O, bonded to 1 H of the added atoms", "rise_Å": -0.03, "Bader_charge_e": [-1.71, -1.5], "change_of_Löwdin_charge_e": 0.12, "back_bonds_an_atom": {"before": 3.0, "kept": 2.4, "broken": 0.6}, "kept_back_bonds": {"to": "Al", "length_Å": [1.817, 1.895], "ICOHP_eV": [-5.55, -4.74], "ICOBI": [0.471, 0.388]}}, {"atoms": "3 lifted O, bonded to 1 H of the added atoms", "rise_Å": 2.11, "Bader_charge_e": [-1.71, -1.47], "change_of_Löwdin_charge_e": 0.1, "back_bonds_an_atom": {"before": 3.0, "kept": 0.7, "broken": 2.3, "new": {"Al": 1.3}}, "kept_back_bonds": {"to": "Al", "length_Å": [1.687, 1.829], "ICOHP_eV": [-6.93, -5.37], "ICOBI": [0.701, 0.463]}}, {"atoms": "1 lifted O, bonded to 2 H of the added atoms", "rise_Å": 2.22, "Bader_charge_e": [-1.71, -1.28], "change_of_Löwdin_charge_e": 0.22, "back_bonds_an_atom": {"before": 3.0, "kept": 0.0, "broken": 3.0, "new": {"Al": 1.0}}}], "broken_back_bonds_in_the_cell": 13}, "levels_eV": {"about": "The edges are the highest filled and lowest empty levels on the mesh, from the vacuum over the top face. The whole slab's are often states of its untreated back, so the upper half's take only levels with a third or more of their weight above about the starting slab's middle, and can jump by 1 eV or more as a level crosses that share. They are a thin slab's, which may be surface states, and aren't the bulk's ionisation energy or electron affinity.", "edges": {"r²SCAN+rVV10": {"before": {"whole_slab": [-6.65, -1.29], "upper_half": [-6.65, -1.29]}, "after": {"whole_slab": [-6.74, -1.49], "upper_half": [-6.74, -0.92]}}, "HSE06": {"before": {"whole_slab": [-7.37, -1.19], "upper_half": [-7.37, -1.19]}, "after": {"whole_slab": [-7.61, -1.49], "upper_half": [-7.61, -0.96]}}}, "rise_of_the_vacuum_level_over_the_held_atoms'_potential": {"r²SCAN+rVV10": 0.29, "RPBE": 0.33, "rev-vdW-DF2": 0.23, "HSE06": 0.38}}, "other_structures": {"others_that_r²SCAN+rVV10_relaxed_to_within_0.01_to_0.2_eV_a_cell": 3, "some_with_other_sites_or_bonds (which needn't be the next lowest)": [{"r²SCAN+rVV10_energy_above_this_one_eV_a_cell": 0.28, "added_atoms": "10 H bonded to 1 O; 7 F bonded to 2 Al; 3 F bonded to 1 Al. Broken bonds of the surface's own: 12. New ones: 12."}, {"r²SCAN+rVV10_energy_above_this_one_eV_a_cell": 1.24, "added_atoms": "10 H bonded to 1 O; 5 F bonded to 2 Al; 4 F bonded to 1 Al; 1 F bonded to 3 Al, with at least one of those over 0.6 Å above it. Broken bonds of the surface's own: 12. New ones: 10."}, {"r²SCAN+rVV10_energy_above_this_one_eV_a_cell": 2.51, "added_atoms": "10 H bonded to 1 O; 5 F bonded to 1 Al; 4 F bonded to 2 Al; 1 F bonded to 3 Al, with at least one of those over 0.6 Å above it. Broken bonds of the surface's own: 7. New ones: 4."}]}, "structure": {"about": "Relaxed in r²SCAN+rVV10, in Cartesian Å, and without its 63 deepest atoms.", "cell": [[12.576, 0.0, 0.0], [-6.288, 10.891, 0.0], [0.0, 0.0, 26.0]], "added": ["H 7.96 4.55 11.60", "H 5.33 7.17 11.58", "H -0.07 5.90 11.42", "H 2.20 3.10 11.24", "H 6.73 6.72 10.98", "F 8.41 7.18 10.93", "F 6.32 1.89 10.80", "F 3.19 5.94 10.75", "F 4.99 4.25 10.70", "F -1.47 7.64 10.66", "F -2.51 5.18 10.65", "H 6.88 0.39 9.53", "H 6.58 7.89 9.44", "H 4.35 10.03 8.91", "H 5.29 1.70 8.61", "F 2.30 9.23 8.59", "H -3.93 8.51 8.58", "F 9.62 1.16 8.58", "F -2.25 10.84 8.56", "F -4.74 10.50 8.53"], "others": ["O 5.76 6.72 10.84", "O 7.83 4.11 10.76", "O 0.54 6.19 10.74", "O 1.51 3.49 10.69", "Al 6.35 3.37 9.97", "Al -2.84 6.79 9.90", "Al 1.79 5.19 9.88", "Al 4.57 5.71 9.49", "Al 9.03 4.17 9.37", "Al -0.08 7.27 9.36", "Al 0.96 2.62 9.15", "O 3.18 4.68 8.67", "O 5.23 9.73 8.66", "O -0.33 1.57 8.65", "O 6.06 5.02 8.65", "O 7.70 3.10 8.62", "O 1.52 6.63 8.62", "O 8.75 5.80 8.62", "O -2.99 8.20 8.61", "O -0.26 8.85 8.61", "O 10.50 3.57 8.60", "O 4.26 7.24 8.59", "O 5.19 2.67 8.59", "O 0.66 4.30 8.58", "O 7.00 0.42 8.58", "O -1.38 6.28 8.57", "O 2.47 1.99 8.56", "O 6.87 7.78 8.53", "Al 2.75 7.71 7.77", "Al 12.55 0.02 7.76", "Al -0.95 4.69 7.75", "Al 3.57 3.14 7.75", "Al 7.18 6.18 7.75", "Al -1.76 9.33 7.75", "Al 8.10 1.55 7.72", "Al 10.82 2.11 7.48", "Al 0.89 9.81 7.46", "Al 5.38 8.27 7.46", "Al 2.69 0.56 7.38", "Al 6.31 3.64 7.26", "Al 1.77 5.20 7.23", "Al -2.70 6.72 7.21", "O 11.18 0.50 6.51", "O 8.36 0.09 6.50", "O -3.19 9.82 6.49", "O 3.81 8.73 6.49", "O -0.69 10.29 6.49", "O -0.61 3.25 6.48", "O 1.32 8.25 6.48", "O 6.55 9.46 6.48", "O 9.20 2.50 6.47", "O 3.89 1.68 6.47", "O 4.70 4.08 6.47", "O 5.82 6.68 6.46", "O 7.49 4.78 6.45", "O 1.11 0.96 6.45", "O 6.71 2.03 6.45", "O 0.18 5.65 6.44", "O 8.29 7.18 6.44", "O 2.21 3.60 6.44", "O -1.54 7.90 6.43", "O 2.96 6.32 6.43", "O -2.29 5.14 6.42", "Al 3.60 10.37 5.65", "Al -4.52 8.84 5.62", "Al 5.40 1.02 5.61", "Al 4.50 5.72 5.60", "Al 0.88 2.58 5.60", "Al 0.01 7.29 5.59", "Al 8.99 4.11 5.59", "Al 6.28 10.89 5.18", "Al 2.70 7.80 5.17", "Al 8.10 1.53 5.16", "Al -1.81 9.34 5.16", "Al 3.60 3.11 5.15", "Al -0.90 4.67 5.15", "Al 7.19 6.23 5.15"]}, "run_times": ["r²SCAN+rVV10 relaxation of the starting surface in our DFT code, with other functionals' single points (140 atoms): 652 s on 16 vCPUs (AMD EPYC).", "r²SCAN+rVV10 relaxations of a gas in our DFT code, with other functionals' single points, 3 runs (2 to 4 atoms): 85 to 1,851 s each on 8 vCPUs (AMD EPYC).", "relaxations with the treatment undone, on the learned potential PET-MAD-S (1.6): 41 s on 16 vCPUs (AMD EPYC 9755).", "HSE06 single points in our DFT code, from r²SCAN+rVV10's states (140 atoms): 32 s on one H200.", "basin hopping on the learned potentials PET-MAD-XS and PET-MAD-S (1.6), 8 runs (160 atoms): 6,182 to 11,034 s each on 16 vCPUs (AMD EPYC, Intel Xeon).", "random changes to structures, with no calculation, 2 runs: 10 to 11 s each on 4 vCPUs (Intel Xeon).", "relaxations with a learned potential, and not DFT, 7 runs (160 atoms): 3 to 34 s each on one shared H100.", "r²SCAN+rVV10 relaxations of a coverage's candidates in our DFT code, with other functionals' single points, 4 runs (160 atoms): 1,206 to 2,224 s each on 16 vCPUs (AMD EPYC, AMD EPYC 9755, Intel Xeon 6975P-C).", "r²SCAN+rVV10 relaxations of the surfaces that products leave behind, in our DFT code, with other functionals' single points (156 atoms): 2,193 s on 16 vCPUs (AMD EPYC 9755).", "HSE06 single points in our DFT code, from r²SCAN+rVV10's states (160 atoms): 84 s on one H100."]}